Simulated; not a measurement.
{"formula": "Hf6NiRu5", "space_group": "Immm", "property": "electric field gradients and quadrupole couplings", "method": {"name": "r²SCAN", "program": "our DFT code", "known_error": "In our tests on 74 crystals, none a known magnet or with a U, 83 quadrupole couplings lay typically 10% from the measured ones, but small ones can be far off, and in four salts with nearly degenerate d orbitals Fe's Mössbauer splittings were mostly 1.6 to 3 times too large."}, "notes": ["The gradients are for atoms at rest. Vzz is the tensor's principal value of largest size. A coupling is the size of eQVzz/h, for the isotope's tabulated quadrupole moment Q (Stone, IAEA, INDC(NDS)-0833, 2021). A site's number counts its element's sites in the structure's order.", "Spin–orbit coupling is left out, which can move the gradients at and beside Hf. In our tests it moved some heavy elements' by next to nothing, and Bi's in Bi₂Se₃ by over half.", "The gradient at Ni is less sure than the known error says. In our repeats of gradients over 0.3 × 10²¹ V/m² that passed our other checks, our DFT code's and VASP's sizes differed by over a quarter at 17 of 48 sites of Ni and 12 of 44 of Ir, against 4% of all others.", "The gradients are those of the magnetic state, whose order, uneven filling of the orbitals or slight distortion can give a site a gradient or an asymmetry that the structure's symmetry forbids. Where it makes a site's atoms differ, the largest is given. An NQR line leaves out the hyperfine field of that order, which would split it.", "The remaining notes are on the crystal's structure and ground state.", "r²SCAN can give a metal moments that are too large, or that the real one lacks, and can choose the wrong order."], "caution": "Some of these results are doubtful; see the notes after them.", "values": {"sites": {"Hf1": {"Vzz_1e21_V_per_m2": 6.11, "asymmetry": 0.78, "Vzz_axis": "along a", "isotope": "177Hf", "quadrupole_coupling_size_MHz": 498, "highest_NQR_line_MHz": 99.9}, "Hf2": {"Vzz_1e21_V_per_m2": 4.77, "asymmetry": 0.36, "Vzz_axis": "along its bonds to Ni and Ru", "isotope": "177Hf", "quadrupole_coupling_size_MHz": 389, "highest_NQR_line_MHz": 82.1}, "Ni": {"Vzz_1e21_V_per_m2": -1.48, "asymmetry": 0.08, "isotope": "61Ni", "quadrupole_coupling_size_MHz": 5.79, "highest_NQR_line_MHz": 2.9}, "Ru1": {"Vzz_1e21_V_per_m2": 1.42, "asymmetry": 0.05, "isotope": "101Ru", "quadrupole_coupling_size_MHz": 15.8, "highest_NQR_line_MHz": 4.74}, "Ru2": {"Vzz_1e21_V_per_m2": 0.65, "asymmetry": 0.78, "isotope": "101Ru", "quadrupole_coupling_size_MHz": 7.23, "highest_NQR_line_MHz": 1.98}, "Ru3": {"Vzz_1e21_V_per_m2": null}}}, "structure": {"cell": {"a": 4.559, "b": 6.445, "c": 13.682}, "sites": [["Hf", "4g", 0, 0.2489, 0], ["Hf", "8l", 0, 0.2507, 0.3339], ["Ni", "2b", 0, 0.5, 0.5], ["Ru", "2c", 0.5, 0.5, 0], ["Ru", "4i", 0, 0, 0.1664], ["Ru", "4j", 0.5, 0, 0.3336]], "relaxed_in": "r²SCAN", "starting_structure": "a calculated one from the Alexandria database"}, "ground_state": {"method": "r²SCAN", "program": "our DFT code", "energy_above_hull_meV_per_atom": 43, "magnetic_order": "antiferromagnetic"}, "notes_on_the_results": {"notes": ["In 10²¹ V/m², Vzz comes out as −0.2 (asymmetry 0.23) at Ru3. That isn't given as a value, since it changes much with the k-points.", "At Ni, Ru1 and Ru2, a coarser mesh of k-points may change the gradient by up to a quarter, or by 0.04 × 10²¹ V/m² where it is small."]}, "run_times": {"this_property": ["Our DFT code, r²SCAN single point with electric field gradients, 2 runs (24 atoms, spin-polarised): 3.9 min (240 k-points) and 10 min (8×8×8 k-mesh) on 16 vCPUs (Intel Xeon)."]}}